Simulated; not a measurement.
{"formula": "ZnS", "space_group": "P6_3mc", "property": "a calculation that gave no result", "of": {"calculation": "a search for hops in a learned potential", "settings": {"ion": "S", "by": "interstitial"}}, "method": {"name": "a search for hops in a learned potential, for the crystal as relaxed in r²SCAN", "program": "UPET 0.3.1, and the DFT code"}, "notes": ["The remaining notes are on the crystal's structure and ground state.", "The gap in r²SCAN is typically 20 to 30% too narrow, by our tests."], "structure": {"cell": {"a": 3.806, "c": 6.245}, "sites": [["Zn", "2b", "1/3", "2/3", 0], ["S", "2b", "1/3", "2/3", 0.3743]], "relaxed_in": "r²SCAN", "starting_structure": "a measured one from the Crystallography Open Database"}, "ground_state": {"method": "r²SCAN", "program": "dft", "energy_above_hull_meV_per_atom": 0, "magnetic_order": "none"}, "notes_on_the_results": {"notes": ["No barrier is given for interstitial S, since the search in the learned potential failed to reach the saddle of a hop that may decide the barrier, and a second search, in PET-OMat, gave no sound path either. So DFT had no sound path to calculate. The search ran in the learned potential PET-MAD, in a supercell of 48 atoms that repeats every 9.8 Å, with the crystal's lattice held. The interstitial and its saddles were then relaxed again in a cell of 192 atoms (16.5 Å), whose energies are given. The potential has no notion of charge. The interstitial can rest in several forms. Form A is a pair of S atoms 2.06 Å apart that share one S site. Form B, which is 0.09 eV higher, is a pair of S atoms 2.03 Å apart that share one S site. Energies are counted from the interstitial's lowest form. The interstitial's lowest hops are one from form A to form B, of 1.04 Å, with its saddle at 0.09 eV; one from form B to form B, in which the interstitial only turns in place, 2 atoms moving by 1.39 and 1.02 Å, at 0.33 eV; one from form A to form B, in which 3 atoms move together, by 3.12, 1.13 and 0.99 Å, at 0.49 eV; one from form A to form A, in which 3 atoms move together, by 1.85, 1.07 and 1.07 Å, at 0.50 eV; one from form A to form A, in which 3 atoms move together, by 1.97, 1.13 and 1.07 Å, at 0.50 eV. Of 34 candidate hops, 24 were followed to a saddle, and 14 of those proved to be several hops in a row. As the potential relaxes them, without DFT, the hops that it followed to a saddle cross the crystal in the ab plane at 0.49 eV, which is at best an upper limit. That figure doesn't count as a value. Halfway along, and roughly relaxed by the potential in the smaller cell, one hop whose saddle wasn't reached lies at 0.32 eV. The search broke down there, so that is no result. Every barrier, place, length and energy here, but the perfect crystal's, comes from structures that the learned potential relaxed and DFT didn't. Fixed settings of the search for hops, unless a run says otherwise: BFGS relaxes the defect's forms to 0.015 eV/Å or for 150 steps, whichever comes first. A band starts with 5 to 9 images between its ends, and has springs of 1 eV/Å² and the improved tangent. FIRE moves it to 0.3 eV/Å or for 25 steps, and then, with its top image climbing and looser limits for the others, to 0.04 eV/Å or for 80 steps. A band that passes a resting place is split there. A top image that hasn't settled is then moved on its own, by BFGS. A hop is given up if its ends relax to other places, if over 0.12 eV/Å is left on its top image, or if an atom jumps over 2.2 Å between images. In a larger cell BFGS relaxes each form and saddle to 0.01 eV/Å or for 110 steps, with a saddle kept from moving along its band. Any band still running 120 minutes into the search is stopped, and so is any relaxation at 180 minutes. Within one search, any second potential only recalculates the energies, with no atom moved, and its figures aren't given here."]}, "run_times": {"this_calculation": ["The learned potential PET-MAD, relaxations and nudged elastic bands for an interstitial's hops (49 atoms, at least 24 paths, minima and saddles relaxed again with 193 atoms): 22 min on 16 vCPUs (AMD EPYC).", "The learned potential PET-OMat, relaxations and nudged elastic bands for an interstitial's hops (49 atoms, at least 29 paths, minima and saddles relaxed again with 193 atoms): 19 min on 16 vCPUs (AMD EPYC).", "Together these used 11 vCPU-hours."]}}